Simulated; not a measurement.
{"formula": "Ag2F5", "space_group": "C2/m", "property": "phonon spectrum", "method": {"name": "harmonic phonons by finite displacements in r²SCAN", "program": "The DFT code for the forces and phonopy 4.13 for the interpolation, with our own scripts for the force constants and sums", "known_error": "In our tests of r²SCAN on magnetic insulators, mostly with a U, the highest optical frequency at Γ, without any longitudinal shift, was typically 1% from the measured one and at worst 35% (17 crystals), and the entropy, which lacks the spins' part, up to 22% too low (4)."}, "notes": ["The force constants are from frozen waves at 6 distinct wavevectors, on a superlattice that is at least 9 Å across.", "The LO–TO splitting is from Born charges and ε∞ found by perturbation theory with PBEsol+U, on the crystal as relaxed in PBEsol+U, with a U of 5 eV on Ag, so the longitudinal modes and the highest frequency are less sure than the rest.", "The optical frequencies at Γ are without the shift of the longitudinal modes.", "The sums over the modes are given whether or not the crystal survives to each temperature, and leave out anharmonicity, thermal expansion and the spins' part.", "An instability between the calculated wavevectors could be missed, as could a weak one to a uniform strain.", "The Debye temperature is that of a Debye spectrum with the same mean frequency, and can lie far from the usual one, which rests on the sound waves.", "The dispersion's lines are in the reciprocal axes of the conventional cell, and run from Γ up to the wave that doubles the primitive cell. A point with * is interpolated, which is least sure for the lowest branches, and can make a real mode imaginary. At ζ = 0 the longitudinal modes have their shift for that direction. On a superlattice under 10 Å across, a low mode with * can be off by half or more, as one was in our test of HfVGe. Here the interpolation may well make the lowest modes too soft.", "Wavevectors q are in the reciprocal axes of the conventional cell. After ≡ comes the shortest equivalent one.", "The remaining notes are on the crystal's structure and ground state.", "r²SCAN can choose the wrong magnetic order, or give one to a crystal that really has none."], "caution": "Some of these results are doubtful; see the notes after them.", "values": {"has_imaginary_modes": false, "highest_frequency_cm-1": 624, "optical_frequencies_at_gamma_cm-1": [53, 63, 76, 80, 83, 88, 89, 106, 117, 132, 137, 138, 157, 167, 175, 176, 187, 203, 208, 209, 212, 237, 241, 250, 264, 282, 283, 304, 332, 384, 384, 402, 445, 526, 527, 530, 536, 547, 594], "highest_longitudinal_frequency_at_gamma_cm-1": 610, "frequencies_at_zone_boundary_cm-1": {"q = (1/2, 1/2, 0)": [26, 42, 55, 57, 73, 80, 85, 87, 102, 105, 111, 130, 135, 135, 145, 151, 161, 166, 167, 201, 202, 218, 229, 232, 234, 248, 253, 256, 264, 269, 284, 325, 383, 435, 448, 493, 500, 506, 510, 530, 533, 624], "q = (1, 0, 0) ≡ (0, 1, 0)": [31, 38, 42, 59, 64, 68, 76, 78, 87, 90, 106, 116, 118, 140, 145, 171, 172, 174, 178, 185, 200, 209, 210, 244, 246, 253, 258, 262, 265, 278, 294, 299, 403, 430, 437, 461, 490, 496, 527, 543, 547, 594], "q = (1/2, 1/2, 1/2)": [34, 45, 58, 69, 73, 81, 83, 88, 97, 110, 114, 121, 129, 138, 144, 148, 160, 173, 180, 201, 205, 210, 215, 223, 234, 242, 247, 266, 272, 274, 287, 322, 383, 435, 449, 492, 499, 506, 527, 529, 532, 594], "q = (1, 0, 1/2)": [41, 51, 54, 58, 61, 62, 69, 86, 100, 119, 120, 125, 132, 134, 143, 160, 167, 170, 179, 180, 187, 195, 215, 215, 236, 248, 252, 255, 275, 289, 306, 338, 385, 398, 406, 444, 510, 527, 530, 537, 547, 620], "q = (0, 0, 1/2)": [48, 52, 52, 69, 69, 79, 81, 89, 95, 99, 102, 119, 121, 132, 143, 162, 171, 181, 185, 185, 199, 211, 213, 232, 235, 256, 257, 258, 265, 290, 294, 297, 405, 429, 438, 456, 487, 508, 509, 529, 547, 620]}, "dispersion_cm-1": {"(ζ, 0, 0)": {"ζ = 0": [0, 0, 0, 53, 63, 77, 81, 83, 88, 89, 110, 117, 132, 137, 138, 157, 167, 176, 179, 188, 203, 208, 209, 212, 237, 241, 250, 264, 283, 285, 304, 333, 384, 384, 402, 445, 527, 530, 533, 536, 571, 610], "ζ = 1/2*": [41, 47, 50, 54, 60, 78, 79, 94, 107, 109, 110, 128, 132, 134, 147, 152, 158, 168, 168, 200, 203, 226, 227, 232, 232, 242, 252, 255, 261, 275, 287, 321, 403, 411, 449, 496, 502, 509, 515, 522, 534, 624], "ζ = 1": [31, 38, 42, 59, 64, 68, 76, 78, 87, 90, 106, 116, 118, 140, 145, 171, 172, 174, 178, 185, 200, 209, 210, 244, 246, 253, 258, 262, 265, 278, 294, 299, 403, 430, 437, 461, 490, 496, 527, 543, 547, 594]}, "(0, ζ, 0)": {"ζ = 0": [0, 0, 0, 53, 63, 79, 80, 83, 88, 89, 106, 117, 132, 138, 140, 157, 175, 176, 178, 187, 203, 208, 211, 212, 237, 241, 252, 264, 282, 285, 305, 331, 384, 384, 402, 445, 526, 527, 532, 547, 574, 594], "ζ = 1/2*": [11, 21, 48, 50, 63, 74, 77, 78, 87, 99, 104, 105, 134, 139, 148, 159, 174, 175, 176, 186, 205, 206, 212, 228, 241, 243, 255, 263, 276, 283, 301, 313, 402, 405, 409, 451, 512, 518, 527, 547, 560, 594], "ζ = 1": [31, 38, 42, 59, 64, 68, 76, 78, 87, 90, 106, 116, 118, 140, 145, 171, 172, 174, 178, 185, 200, 209, 210, 244, 246, 253, 258, 262, 265, 278, 294, 299, 403, 430, 437, 461, 490, 496, 527, 543, 547, 594]}, "(0, 0, ζ)": {"ζ = 0": [0, 0, 0, 54, 63, 77, 81, 83, 88, 90, 111, 117, 132, 137, 138, 157, 167, 176, 181, 196, 203, 209, 212, 215, 237, 241, 250, 264, 283, 293, 304, 332, 384, 384, 402, 445, 527, 530, 536, 540, 547, 603], "ζ = 1/4*": [27, 31, 52, 64, 72, 75, 77, 84, 85, 106, 108, 117, 120, 141, 142, 160, 160, 175, 181, 199, 203, 206, 221, 225, 237, 248, 251, 265, 273, 280, 295, 319, 401, 406, 408, 451, 516, 516, 529, 532, 547, 612], "ζ = 1/2": [48, 52, 52, 69, 69, 79, 81, 89, 95, 99, 102, 119, 121, 132, 143, 162, 171, 181, 185, 185, 199, 211, 213, 232, 235, 256, 257, 258, 265, 290, 294, 297, 405, 429, 438, 456, 487, 508, 509, 529, 547, 620]}}, "density_of_states": {"bin_width_cm-1": 40, "percent_of_modes": [3, 13, 12, 11, 9, 11, 12, 4, 1, 2, 4, 3, 5, 7, 1, 2]}, "mean_frequency_cm-1": 242, "mean_frequency_by_element_cm-1": {"Ag": 172, "F": 270}, "debye_temperature_of_the_mean_frequency_K": 464, "widest_gap_cm-1": 45, "branch_groups": [{"branches": 32, "range_cm-1": [0, 338], "kinetic_energy_percent": {"F": 67, "Ag": 33}}, {"branches": 9, "range_cm-1": [383, 581], "kinetic_energy_percent": {"F": 89, "Ag": 11}}, {"branches": 1, "range_cm-1": [594, 624], "kinetic_energy_percent": {"F": 73, "Ag": 27}}], "zero_point_energy_meV_per_atom": 44.9, "vibrational_free_energy_meV_per_atom": {"50 K": 44, "100 K": 41, "200 K": 24, "298 K": -2, "600 K": -121, "1000 K": -337}, "vibrational_entropy_J_per_K_mol_atoms": {"50 K": 3.7, "100 K": 10.1, "200 K": 21.1, "298 K": 29.3, "600 K": 45.4, "1000 K": 57.8}, "isochoric_heat_capacity_J_per_K_mol_atoms": {"50 K": 6.2, "100 K": 12.5, "200 K": 19.0, "298 K": 21.6, "600 K": 24.0, "1000 K": 24.6}, "isochoric_specific_heat_at_298_K_J_per_g_K": 0.488, "mean_on_site_force_constant_N_per_m": {"Ag": 325, "F": 109}, "rms_displacement_along_one_axis_at_298_K_Å": null, "rms_displacement_along_one_axis_at_0_K_Å": null, "rms_displacement_by_axis_at_298_K_Å": null}, "structure": {"cell": {"a": 7.89, "b": 12.717, "c": 4.899, "beta": 125.93}, "sites": [["Ag", "2a", 0, 0, 0], ["Ag", "2b", 0, 0.5, 0], ["Ag", "4f", 0.25, 0.25, 0.5], ["F", "4g", 0, 0.1532, 0], ["F", "4h", 0, 0.2863, 0.5], ["F", "4i", 0.2985, 0, 0.2865], ["F", "8j", 0.2166, 0.39, 0.2305]], "relaxed_in": "r²SCAN", "starting_structure": "a calculated one from the Alexandria database"}, "ground_state": {"method": "r²SCAN", "program": "dft", "energy_above_hull_meV_per_atom": 0, "magnetic_order": "antiferromagnetic"}, "notes_on_the_results": {"notes": ["No mode is imaginary at the wavevectors that were calculated. Between them the interpolation dips to 11i cm⁻¹ in a few modes, which is probably its own error. Calculated directly at q = (1/4, 0, −1/4), where it gave 11i, the lowest mode is 15 cm⁻¹.", "The zone's boundary is listed only where a wave doubles the cell. The softest mode there has 61% of its kinetic energy on Ag and 39% on F.", "The displacements are unsettled and may be far off, and the sums at 50 to 200 K are less sure than the rest, since they rest on the longest waves, which the interpolation makes too soft.", "The forces are those of its calculated antiferromagnetic order at 0 K.", "The remaining notes are on the crystal's structure and ground state.", "The crystal's relaxation began in space group P-1 with 14 atoms in the primitive cell, and ended within 0.03 Å of the higher symmetry of space group C2/m.", "Without a U, the gap in r²SCAN of a compound with moments on an open d shell can be several times too narrow."]}, "run_times": {"this_property": ["r²SCAN single point, 116 runs (spin-polarised): from 95 s (28 atoms, 160 k-points) to 9.1 min (56 atoms, 80 k-points) on 16 vCPUs, summing to 8.4 h.", "r²SCAN single point, 12 runs (224 atoms, 24 k-points, spin-polarised): 11 to 13 min each on 32 vCPUs (Intel Xeon), summing to 2.3 h.", "PBEsol+U single point, 3 runs (28 atoms, spin-polarised): from 16 s (3×3×3 k-mesh) to 51 s (100 k-points) on 16 vCPUs (Intel Xeon), summing to 88 s.", "PBEsol+U search for the lowest filling of the orbitals (28 atoms, 8 k-points, spin-polarised, light settings): 50 s on 4 vCPUs (Intel Xeon).", "PBEsol+U relaxation, unconverged (28 atoms, 60 k-points, spin-polarised, 30 steps): 2.2 min on 16 vCPUs (Intel Xeon).", "PBEsol+U relaxation, 2 runs (28 atoms, 48 k-points, spin-polarised): 43 s (2 steps) and 85 s (14 steps) on 16 vCPUs (Intel Xeon).", "PBEsol+U single point with band energies, 2 runs (28 atoms, 100 k-points, spin-polarised): 40 s (bands at 125 k-points) and 45 s (bands at 30 k-points) on 16 vCPUs.", "PBEsol+U DFPT permittivity and Born charges with their ground state (28 atoms, 60 k-points, further k-points of its own for the field's response, spin-polarised): 5.2 min on 16 vCPUs (Intel Xeon).", "phonopy, phonon spectrum and thermal properties from given force constants (14 atoms): 6 s on 4 vCPUs (AMD EPYC).", "phonopy, phonon density of states from given force constants (14 atoms): 8 s on 4 vCPUs (Intel Xeon).", "phonopy, phonon dispersion from given force constants (14 atoms): 2 s on 4 vCPUs (Intel Xeon).", "Together these used 213 vCPU-hours."]}}